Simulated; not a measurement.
{"formula": "Ba3InS4Cl", "space_group": "I4/mcm", "property": "spin–orbit splittings at the band edges", "method": {"name": "r²SCAN with spin–orbit coupling", "program": "dft", "known_error": "In our tests on 11 semiconductors with no atom heavier than tellurium, r²SCAN's split-off energies were typically 5% under the measured ones (in Carrier and Wei, arXiv:cond-mat/0403409), while its gaps are usually too narrow, and its spin splittings have had only one test against measurement (Sakano et al., arXiv:1205.3005)."}, "notes": ["The bands, and so the gap, were made self-consistent with spin–orbit coupling, with no atom moved.", "The crystal has an inversion, which with time reversal keeps every level twofold, so no band's spins are split.", "Coordinates of k are in the reciprocal axes of the conventional cell.", "The remaining notes are on the crystal's structure and ground state.", "The gap in r²SCAN+rVV10 is typically 20 to 30% too narrow, by our tests."], "structure": {"cell": {"a": 8.335, "c": 14.435}, "sites": [["Ba", "4a", 0, 0, 0.25], ["Ba", "8h", 0.1533, 0.6533, 0], ["In", "4b", 0, 0.5, 0.25], ["S", "16l", 0.1597, 0.6597, 0.3574], ["Cl", "4c", 0, 0, 0]], "relaxed_in": "r²SCAN+rVV10", "starting_structure": "a measured one from the Crystallography Open Database"}, "values": {"r²SCAN_gap_without_the_coupling_eV": 3.29, "r²SCAN_gap_with_the_coupling_eV": 3.27, "valence_top_at": "Γ", "conduction_bottom_at": "zone-boundary point k = (0, 0, 1)", "valence_split_off_energy_eV": 0.14, "valence_spin_splitting_meV": 0, "valence_spin_splitting_coefficient_α_eV_Å": 0, "conduction_spin_splitting_meV": 0, "conduction_spin_splitting_coefficient_α_eV_Å": 0}, "ground_state": {"method": "r²SCAN+rVV10", "program": "dft", "energy_above_hull_meV_per_atom": 0, "magnetic_order": "none"}, "notes_on_the_results": {"notes": ["Without the coupling, the valence edge at Γ has three levels within 130 meV. With it, the second pair of levels there lies 106 meV lower than the first, and the third 217 meV lower. That fits one threefold level which the crystal field has split, with a split-off energy of 136 meV, though the levels' orbitals weren't examined.", "Without the coupling, the conduction edge isn't a threefold level that lies clear of the other bands, so it gets no split-off energy."]}, "run_times": {"this_property": ["r²SCAN single point, 2 runs (18 atoms): 8 s (16 k-points) and 17 s (75 k-points) on 4 vCPUs (AMD EPYC).", "r²SCAN single point with band energies (18 atoms, 16 k-points, bands at 38 k-points): 10 s on 16 vCPUs (AMD EPYC).", "r²SCAN single point with band energies, 2 runs (18 atoms, 16 k-points): 15 s (bands at 13 k-points) and 15 s (bands at 6 k-points) on 4 vCPUs (AMD EPYC).", "r²SCAN+SOC single point with band energies (18 atoms, 16 k-points, with a search for the band edges over many further k-points): 43 s on 16 vCPUs (AMD EPYC).", "Together these used 18 vCPU-minutes."]}}